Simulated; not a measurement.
{"formula": "La2Ag2O2TeSe", "space_group": "P4mm", "property": "point defect", "of": {"defect": "O vacancy"}, "method": {"name": "HSE06 supercell at one k-point, with the atoms held where r²SCAN left them after a search in PBEsol, and corrected for its size", "program": "VASP 6.6.1, with our DFT code for the band gap and the permittivities, and pydefect 0.10.1 for the correction", "known_error": "Seven anion vacancies' levels were 0.5 eV from measured ones on average."}, "notes": ["Charges from +2 to 0 were calculated, in a supercell of 64 atoms whose images lie 11.8 Å apart. There, at one mean-value k-point, away from Γ, VASP relaxed five defect structures with PBEsol, and then, with r²SCAN, the best at each charge that the defect held. A relaxation stops, often at its first step in the second functional, once it is predicted to gain under 4 meV more in the first or 8 meV in the second, and that gain is counted. One that runs out of steps may have up to 50 meV left. The size correction (after Kumagai and Oba) uses a static permittivity of 17 to 23 by axis.", "The remaining notes are on the crystal's structure and ground state.", "r²SCAN puts Cu's and Ag's filled d levels too high, so such a compound's gap is typically 0.6 to 1.1 eV too narrow, and can close.", "With spin–orbit coupling a gap in r²SCAN is usually too narrow, so it needn't be nearer the real one than the gap without."], "caution": "Some of these results are doubtful; see the notes after them.", "structure": {"cell": {"a": 4.183, "c": 9.701}, "sites": [["Ag", "2c", 0.5, 0, 0], ["La", "1a", 0, 0, 0.3555], ["La", "1b", 0.5, 0.5, 0.5995], ["O", "2c", 0.5, 0, 0.4788], ["Te", "1a", 0, 0, 0.7943], ["Se", "1b", 0.5, 0.5, 0.1888]], "relaxed_in": "r²SCAN", "starting_structure": "a calculated one from the Open Quantum Materials Database"}, "values": {"host_band_gap_eV": 2.05, "stable_charges": [2, 1, 0], "further_charges_may_be_stable": true, "transition_levels": [{"charges": "+2/+1", "above_valence_band_eV": 0.84, "below_conduction_band_eV": 1.2}, {"charges": "+1/0", "above_valence_band_eV": 1.76, "below_conduction_band_eV": 0.29}]}, "ground_state": {"method": "r²SCAN", "program": "our DFT code", "energy_above_hull_meV_per_atom": 3, "magnetic_order": "none"}, "notes_on_the_results": {"notes": ["VASP then ran HSE06 on three of the defect's structures and on the perfect cell, with the atoms held. Those are the states that were stable in r²SCAN or might become so, and the hybrid hasn't tested any other charge. The valence-band top is the perfect cell's highest level, moved by r²SCAN's step from its k-point to the true top, and the gap of 2.0 eV is HSE06's by our DFT code. These values leave out spin–orbit coupling, which narrows the ground state's gap by 0.19 eV.", "As the Fermi level rises through the gap, the defect's charge goes from +2 to +1, then 0. (+2/+1) lies 0.84 eV above the valence-band top and 1.20 eV below the conduction-band bottom. (+1/0) lies 1.76 eV above the valence-band top and 0.29 eV below the conduction-band bottom. No negative state was found to be stable in the gap.", "Counting from the valence-band top, the study from r²SCAN's energies, in the same gap, has (+2/+1) at 0.85 eV; (+1/0) at 1.80 eV.", "At a charge of +2, its 4 nearest La (at first 2.40 Å away) move about 0.25 Å outwards. At a charge of +1, with one unpaired electron and 85% of the atoms' spin on four La, its 4 nearest La (at first 2.40 Å away) move about 0.1 Å outwards. At a charge of 0, its 4 nearest La (at first 2.40 Å away) move about 0.1 Å outwards.", "No run was made at a negative charge, since the search stops where PBEsol shows no level of the defect's own for more electrons, so such a state isn't ruled out."]}, "run_times": {"this_property": ["Our DFT code, r²SCAN single point (8 atoms, 64 k-points): 11 s on 4 vCPUs (AMD EPYC).", "Our DFT code, HSE06 single point with band energies (8 atoms, 64 k-points, bands at 1 k-point): 46 s on 16 vCPUs (AMD EPYC).", "Our DFT code, r²SCAN single point with band energies (8 atoms, 147 k-points, bands at 4 k-points): 12 s on 4 vCPUs (AMD EPYC).", "Our DFT code, r²SCAN DFPT Γ-point phonons, permittivity and Born charges with their ground state (8 atoms, 100 k-points, further k-points of its own for the field's response): 39 s on 16 vCPUs (AMD EPYC).", "pydefect, finite-size charge corrections, 7 runs: 2 s each on 4 vCPUs, summing to 14 s.", "Its runs, timed or not, include those on the perfect crystal, and the semilocal search for the defect's structures."]}}